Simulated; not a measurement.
{"formula": "Ca2NiIr4Ge3", "space_group": "P-4m2", "property": "magnetic moments under pressure", "method": {"name": "r²SCAN, from cells of slightly less and more volume with the shape and atoms relaxed, at 0 K", "program": "dft", "known_error": "In our tests of r²SCAN on three strongly magnetic metals, the net moment's fall with pressure was within 12% of the measured one in two of them, but three times too small in YFe₂, and in 29 crystals whose d ln m/d ln V was 1 or more, another meta-GGA found no magnetic order in half, and typically differed by a factor of two in the rest."}, "notes": ["The values leave out spin–orbit coupling."], "caution": "The crystal's structure or ground state is in some doubt; see the notes after the results.", "structure": {"cell": {"a": 4.148, "c": 10.151}, "sites": [["Ca", "2g", 0, 0.5, 0.2471], ["Ni", "1a", 0, 0, 0], ["Ir", "1c", 0.5, 0.5, 0.5], ["Ir", "1d", 0, 0, 0.5], ["Ir", "2g", 0, 0.5, 0.8708], ["Ge", "1b", 0.5, 0.5, 0], ["Ge", "2g", 0, 0.5, 0.6317]], "relaxed_in": "r²SCAN", "starting_structure": "a calculated one from the Alexandria database"}, "values": {"log_moment_slope_with_log_volume": null, "hydrostatic_bulk_modulus_GPa": 155}, "ground_state": {"method": "r²SCAN", "program": "dft", "energy_above_hull_meV_per_atom": 37, "magnetic_order": "ferromagnetic", "kind_of_order_is_decided_in_this_method": false}, "notes_on_the_results": {"notes": ["With 2% less and more volume (steps of 0.02 in ln V), and the shape and atoms relaxed, in the same magnetic order, the pressure changes by +3.24 and −2.95 GPa, which is a bulk modulus of 155 GPa. Each 1% of volume changes a by 0.39% and c by 0.22%.", "The moments are too weak for a slope, at 0.049 μB per atom. From the squeezed cell to the stretched one, the integral of the spin density's size is 0.041, 0.049 and 0.059 μB per atom.", "The remaining notes are on the crystal's structure and ground state.", "The magnetic order is undecided, since the lowest states are too close to rank with confidence. DFT often gives a metal weak moments that the real one lacks, so this one's may not be real."]}, "run_times": {"this_property": ["r²SCAN relaxation in a fixed cell, 7 runs (10 atoms, 486 k-points, spin-polarised): from 26 s (2 steps) to 45 s (3 steps) on 16 vCPUs (AMD EPYC), summing to 4.0 min."]}}